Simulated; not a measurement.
{"material": "amorphous SiO₂/largely crystalline HfO₂ with an oxide layer of 75% Sr and 25% Nd", "family": "dipole layers between amorphous silica and largely crystalline hafnia", "design": {"dopant": "Nd", "codopant": "Sr", "share": 75}, "added_cations_1e14_per_cm2": {"Nd": 1.81, "Sr": 5.44}, "method": "Learned potentials made this structure. NEP89 quenched the two films, and PET-MAD relaxed them, and then, with every mass set to 25 u, melted the middle of the stack at 5000 K, held it at 3200 K for 4.5 ps, cooled it to 1400 K in 9 ps and then to 100 K, and relaxed it. r²SCAN in our DFT code at 500 eV (PAW, Γ point, dipole correction) then relaxed it for up to 12 steps, towards 0.12 eV/Å. Atoms tagged 0 stayed where the potentials put them, and those tagged 2 moved as one body. The undoped stacks' and crystalline oxides' values were calculated beforehand in our DFT code, with the same PAW files. A threshold shift is the vacuum step of a blank, which is the same stack with a layer of HfO₂, less this stack's. The learned potential is poor for open 4f shells, so it melted La in place of Nd, and only the DFT relaxation tells the two apart. There Nd is trivalent, with its 4f electrons held in the core, so their levels are left out of the gap.", "check_against_measurements": "This method missed its check: for six elements, differences between mean shifts were 0.32 V off, where 0.25 was allowed and predicting no change gives 0.44. That supports a large change's direction, and not its size. The other quantities are unchecked. No measured shift was compared for Nd. Measured with Sr alone, in other stacks: the most negative of five caps of unknown dose (Kirsch et al., Applied Physics Letters, 2008), whose shifts were 0.25 to 0.6 V in size (Sivasubramani et al., VLSI Symposium 2007).", "limits": "There is no silicon channel, gate metal or fixed charge, and the layer was put at the interface by hand. The potentials have no explicit long-range electrostatics. PET-MAD's energies favour large dipoles more than r²SCAN's do, so it probably exaggerates differences between layers. The slab's free faces can set its gap. The melt's height is fixed by an assumed volume for each oxide, which the added thickness mostly repeats.", "note": "This is one small glass. Its step scatters from glass to glass by 0.6 to 1.2 V, depending on the layer, so only the mean of many is a prediction. A state's shares are as our DFT code divides it among the atoms, and another division would give other shares.", "caution": "Some of these results are doubtful; see the notes after them.", "zero_of_the_shifts": "The blank only adds HfO₂ to HfO₂, which should shift nothing, yet its vacuum step lies 0.26 ± 0.05 V from that of the stack with no layer, for an unknown cause. So the zero of these shifts is unsure by about that much, and those from the blank were mostly more negative than the measured ones.", "threshold_shift_of_all_cells_V": {"mean": -0.955, "standard_error": 0.083, "cells": 128, "mean_from_the_stack_with_no_layer": -0.69}, "r2SCAN": {"vacuum_step_hafnia_less_silica_eV": 0.77, "slab_gap_eV": 3.671, "highest_filled_state_shares": {"O": 0.94, "Si": 0.0, "Hf": 0.06, "Sr": 0.0, "Nd": 0.0}, "lowest_empty_state_shares": {"O": 0.69, "Si": 0.24, "Hf": 0.0, "Sr": 0.04, "Nd": 0.03}, "threshold_shift_V": -1.224, "largest_force_left_eV_per_angstrom": 0.532, "dopants": {"Nd": {"effective_coordination_number": 5.28, "oxygen_bond_angstrom": 2.374, "share_of_its_oxygens_on_Si": 0.58, "share_of_its_oxygens_on_Hf": 0.42}, "Sr": {"effective_coordination_number": 5.19, "oxygen_bond_angstrom": 2.539, "share_of_its_oxygens_on_Si": 0.75, "share_of_its_oxygens_on_Hf": 0.36}}, "Si_O_Si_bridges": 41, "oxygens_on_one_Si": 15, "O_O_bonds": 0}, "structure_from_the_learned_potentials": {"cell_angstrom": [10.5, 10.5, 30.0], "elements": "O O Si Si Si O O O Si O O Si O O Si O Si O Si Si O O O O O Si O Si O O O O Si O Si Si O O Si O O O O Si O O O O O O Si O O Si O O O O O O Si O Si O Si Si O O O Si Si O O O O O O O Hf O O Hf O Hf O Hf Hf O Hf O Hf Hf O O Hf O O O Hf O O O O O O Hf O O Hf O O Hf O O Hf O Hf O Hf O Hf Hf Hf O Hf O Hf O O O Hf O O O O O O O O O Hf O O Hf Sr O O Sr O O O O Nd Sr Nd Sr Sr O O O Sr", "tags": "11100011100110011011101000011110000000100010011110101111001111101011100022111121112122111221121122212221122111211111211112212211121212112211111211111111111111111", "positions_angstrom": [[5.202, 9.002, 10.978], [2.633, 7.378, 14.631], [1.156, 7.461, 11.089], [5.177, 0.056, 7.178], [10.236, 8.836, 7.564], [8.065, 0.122, 8.877], [0.775, 0.872, 12.821], [9.448, 0.395, 11.152], [3.728, 7.236, 15.878], [1.141, 4.42, 7.957], [4.697, 5.555, 5.997], [0.916, 2.319, 12.03], [4.774, 1.536, 17.553], [2.021, 5.082, 5.592], [1.091, 3.98, 6.391], [10.039, 3.111, 11.827], [10.36, 10.089, 12.405], [6.965, 6.523, 7.14], [8.986, 9.896, 9.981], [4.695, 4.014, 9.664], [1.241, 6.502, 9.678], [5.476, 10.496, 8.741], [9.95, 6.916, 11.258], [4.266, 1.364, 6.778], [8.49, 2.088, 7.148], [3.159, 6.142, 6.123], [2.283, 10.496, 5.807], [5.239, 0.065, 10.363], [3.158, 5.945, 16.682], [1.582, 2.116, 10.538], [5.651, 4.129, 10.921], [9.384, 10.019, 6.768], [2.674, 8.983, 6.321], [4.204, 9.258, 6.898], [2.622, 1.268, 6.791], [8.585, 3.684, 6.804], [8.774, 4.814, 7.984], [2.877, 6.382, 7.71], [2.826, 1.567, 9.732], [6.706, 0.15, 6.571], [2.934, 7.616, 5.439], [1.292, 8.655, 7.152], [0.742, 9.0, 11.59], [8.154, 0.487, 7.299], [1.854, 2.555, 6.212], [8.084, 8.81, 10.771], [3.343, 4.991, 9.718], [3.713, 8.621, 16.743], [4.013, 2.61, 9.278], [9.471, 7.399, 7.371], [7.952, 2.775, 14.694], [7.084, 4.106, 6.213], [7.873, 6.671, 9.525], [2.897, 6.44, 13.347], [6.354, 0.846, 11.164], [2.808, 8.131, 10.804], [10.009, 3.853, 5.958], [5.543, 4.683, 8.361], [9.39, 9.406, 13.438], [1.58, 6.507, 12.405], [8.392, 7.205, 11.016], [7.512, 6.704, 12.233], [2.275, 3.774, 14.292], [2.164, 1.002, 8.35], [3.863, 8.652, 11.987], [2.068, 5.464, 8.773], [1.0, 4.666, 14.71], [3.669, 0.466, 10.554], [2.851, 2.689, 15.279], [8.352, 6.4, 8.003], [6.032, 5.204, 6.887], [10.206, 9.215, 9.144], [9.369, 3.33, 22.916], [1.863, 10.19, 22.298], [10.142, 1.856, 21.065], [4.204, 7.069, 12.515], [9.241, 2.634, 15.703], [1.088, 8.645, 20.113], [3.306, 8.591, 22.746], [3.484, 8.093, 20.751], [7.658, 1.53, 17.96], [9.715, 8.267, 17.793], [9.948, 8.674, 24.561], [5.825, 3.584, 21.582], [1.894, 1.595, 24.223], [3.075, 1.554, 22.56], [7.56, 10.302, 18.987], [5.004, 5.667, 21.628], [6.12, 3.054, 17.488], [4.123, 3.372, 22.712], [8.68, 1.411, 22.712], [0.59, 0.169, 20.286], [1.075, 8.6, 17.354], [6.804, 4.746, 23.457], [5.956, 0.098, 21.734], [2.491, 3.43, 18.681], [9.76, 7.024, 22.675], [7.206, 7.737, 24.488], [5.931, 6.61, 23.536], [2.738, 10.479, 18.947], [9.874, 10.165, 22.421], [1.498, 3.546, 22.423], [1.975, 8.642, 24.376], [6.693, 2.116, 22.575], [8.013, 4.092, 13.687], [0.62, 6.917, 24.136], [1.717, 6.806, 22.438], [2.154, 1.733, 20.712], [5.597, 7.368, 20.496], [2.405, 5.025, 20.713], [1.886, 5.021, 24.446], [3.642, 1.806, 19.174], [7.126, 6.559, 19.283], [7.656, 0.755, 20.722], [9.409, 2.48, 17.685], [0.272, 1.363, 18.568], [8.714, 5.234, 22.677], [4.586, 7.036, 18.758], [0.95, 3.383, 20.353], [5.086, 3.61, 19.489], [0.986, 6.673, 20.508], [3.017, 5.167, 22.737], [0.506, 3.379, 24.117], [9.863, 6.797, 19.137], [8.376, 8.533, 23.083], [9.89, 1.414, 24.404], [2.754, 8.48, 18.659], [10.155, 5.066, 20.997], [7.753, 8.941, 17.449], [7.373, 10.327, 23.08], [3.741, 5.158, 18.556], [9.91, 5.204, 24.457], [10.286, 4.032, 18.685], [5.39, 8.382, 22.299], [7.661, 4.331, 20.986], [6.579, 2.955, 15.543], [3.936, 6.757, 23.798], [4.302, 0.014, 22.984], [6.033, 9.37, 19.978], [7.41, 6.998, 21.975], [8.6, 5.188, 19.477], [4.727, 1.533, 20.893], [5.303, 4.821, 17.251], [0.682, 10.264, 24.01], [4.865, 7.125, 9.508], [9.415, 9.716, 19.33], [2.028, 6.487, 18.816], [5.84, 5.28, 13.417], [9.171, 6.823, 16.426], [7.907, 4.091, 17.928], [5.221, 7.002, 15.244], [3.884, 9.665, 13.186], [7.879, 2.665, 11.614], [0.785, 5.554, 16.899], [6.774, 6.777, 16.996], [9.762, 5.902, 13.632], [7.084, 9.736, 13.109], [7.761, 1.549, 13.622], [2.039, 3.135, 12.805], [3.412, 4.964, 13.775], [3.272, 0.38, 15.502]]}, "structure_after_r2SCAN": {"cell_angstrom": [10.5, 10.5, 30.0], "elements": "O O Si Si Si O O O Si O O Si O O Si O Si O Si Si O O O O O Si O Si O O O O Si O Si Si O O Si O O O O Si O O O O O O Si O O Si O O O O O O Si O Si O Si Si O O O Si Si O O O O O O O Hf O O Hf O Hf O Hf Hf O Hf O Hf Hf O O Hf O O O Hf O O O O O O Hf O O Hf O O Hf O O Hf O Hf O Hf O Hf Hf Hf O Hf O Hf O O O Hf O O O O O O O O O Hf O O Hf Sr O O Sr O O O O Nd Sr Nd Sr Sr O O O Sr", "tags": "11100011100110011011101000011110000000100010011110101111001111101011100022111121112122111221121122212221122111211111211112212211121212112211111211111111111111111", "positions_angstrom": [[5.132, 8.865, 10.822], [2.736, 7.495, 14.563], [1.105, 7.447, 11.143], [5.177, 0.056, 7.178], [10.236, 8.836, 7.564], [8.065, 0.122, 8.877], [0.628, 0.863, 12.865], [9.367, 0.384, 11.161], [3.932, 7.582, 15.727], [1.141, 4.42, 7.957], [4.697, 5.555, 5.997], [0.772, 2.297, 12.043], [5.455, 1.912, 17.748], [2.021, 5.082, 5.592], [1.091, 3.98, 6.391], [9.904, 3.028, 11.663], [10.187, 10.082, 12.454], [6.965, 6.523, 7.14], [8.971, 9.881, 9.978], [4.646, 3.924, 9.579], [1.235, 6.471, 9.728], [5.476, 10.496, 8.741], [9.923, 6.822, 11.307], [4.266, 1.364, 6.778], [8.49, 2.088, 7.148], [3.159, 6.142, 6.123], [2.283, 10.496, 5.807], [5.208, -0.046, 10.336], [3.501, 6.249, 16.568], [1.639, 2.08, 10.654], [5.653, 4.025, 10.818], [9.384, 10.019, 6.768], [2.674, 8.983, 6.321], [4.204, 9.258, 6.898], [2.622, 1.268, 6.791], [8.585, 3.684, 6.804], [8.774, 4.814, 7.984], [2.877, 6.382, 7.71], [2.809, 1.504, 9.758], [6.706, 0.15, 6.571], [2.934, 7.616, 5.439], [1.292, 8.655, 7.152], [0.54, 8.943, 11.674], [8.154, 0.487, 7.299], [1.854, 2.555, 6.212], [8.088, 8.764, 10.735], [3.319, 4.897, 9.702], [3.827, 8.937, 16.602], [4.0, 2.513, 9.24], [9.471, 7.399, 7.371], [8.005, 2.881, 14.602], [7.084, 4.106, 6.213], [7.935, 6.614, 9.54], [2.883, 6.439, 13.339], [6.298, 0.73, 11.188], [2.652, 8.173, 10.924], [10.009, 3.853, 5.958], [5.543, 4.683, 8.361], [9.172, 9.454, 13.479], [1.52, 6.48, 12.475], [8.402, 7.193, 11.035], [7.377, 6.663, 12.118], [2.109, 3.86, 14.398], [2.164, 1.002, 8.35], [3.861, 8.593, 11.914], [2.068, 5.464, 8.773], [0.949, 4.853, 14.92], [3.647, 0.386, 10.544], [2.68, 2.8, 15.407], [8.352, 6.4, 8.003], [6.032, 5.204, 6.887], [10.206, 9.215, 9.144], [9.696, 3.854, 22.787], [2.19, 10.715, 22.168], [10.44, 2.399, 20.902], [4.182, 6.972, 12.453], [9.388, 2.798, 15.465], [1.447, 9.187, 19.954], [3.633, 9.115, 22.616], [3.839, 8.636, 20.612], [8.15, 2.129, 17.915], [9.868, 8.807, 17.735], [10.275, 9.198, 24.431], [6.195, 4.125, 21.513], [2.221, 2.12, 24.093], [3.402, 2.078, 22.43], [7.804, 10.908, 18.876], [5.342, 6.212, 21.513], [6.573, 3.571, 17.553], [4.45, 3.897, 22.582], [9.008, 1.935, 22.582], [0.766, 0.656, 20.227], [1.196, 9.129, 17.168], [7.132, 5.271, 23.327], [6.275, 0.617, 21.634], [2.9, 3.897, 18.599], [10.087, 7.548, 22.546], [7.534, 8.261, 24.358], [6.258, 7.135, 23.406], [3.176, 10.982, 18.534], [10.201, 10.69, 22.291], [1.826, 4.07, 22.293], [2.302, 9.166, 24.246], [7.031, 2.648, 22.502], [7.977, 4.12, 13.497], [0.947, 7.441, 24.006], [2.044, 7.33, 22.308], [2.447, 2.155, 20.547], [5.99, 7.884, 20.389], [2.742, 5.557, 20.571], [2.213, 5.545, 24.316], [4.024, 2.255, 19.071], [7.507, 7.089, 19.169], [7.948, 1.331, 20.616], [9.855, 2.997, 17.433], [0.536, 1.703, 18.343], [9.041, 5.758, 22.548], [4.962, 7.534, 18.632], [1.33, 3.899, 20.224], [5.481, 4.181, 19.394], [1.317, 7.18, 20.38], [3.344, 5.691, 22.607], [0.833, 3.903, 23.987], [10.232, 7.313, 19.032], [8.703, 9.058, 22.953], [10.217, 1.938, 24.275], [3.14, 8.962, 18.641], [10.502, 5.581, 20.863], [7.967, 9.565, 17.329], [7.7, 10.851, 22.951], [4.1, 5.629, 18.443], [10.237, 5.729, 24.328], [10.72, 4.518, 18.54], [5.718, 8.906, 22.169], [8.004, 4.871, 20.83], [6.742, 3.296, 15.546], [4.263, 7.281, 23.668], [4.629, 0.539, 22.854], [6.332, 9.906, 19.873], [7.735, 7.535, 21.843], [8.98, 5.695, 19.308], [5.044, 2.069, 20.812], [5.718, 5.318, 17.094], [1.009, 10.788, 23.881], [5.506, 6.554, 10.322], [9.591, 10.153, 19.336], [2.397, 7.017, 18.683], [5.8, 5.196, 14.111], [9.23, 7.277, 16.488], [8.371, 4.608, 17.732], [5.444, 7.443, 15.116], [4.089, 9.595, 13.077], [7.716, 2.591, 11.599], [1.064, 6.283, 16.799], [6.957, 7.432, 16.965], [9.734, 5.822, 13.59], [6.752, 9.826, 13.312], [7.627, 1.609, 13.659], [1.696, 3.239, 12.95], [3.323, 4.955, 13.833], [2.514, 0.525, 16.018]]}, "notes_on_the_results": {"known_limit": "Where our DFT code holds a lanthanide's 4f shell in the core, it uses pslibrary's PAW files with an added f projector. That projector was set by agreement with VASP, so a repeat in VASP isn't wholly independent. "}, "run_times": ["melt and quench of 2 cells with the learned potential PET-MAD, 64 runs (161 atoms): 1,930 to 5,712 s each on 4 vCPUs (AMD EPYC, Intel Xeon).", "r²SCAN relaxation in our DFT code, 128 runs (161 atoms): 146 to 1,354 s each on 16 vCPUs (AMD EPYC, Intel Xeon).", "HSE06 single point in our DFT code, 4 runs (161 atoms): 535 to 1,103 s each on 16 vCPUs (AMD EPYC, Intel Xeon)."]}